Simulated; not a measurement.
{"formula": "Pd2ZrSn", "space_group": "Fm-3m", "property": "surface energy and work function", "of": {"face": "(1 1 1)", "terminations": ["Sn, with Pd at 0.95 Å beneath it as cut", "Pd, with Zr at 0.95 Å beneath it as cut"]}, "method": {"name": "r²SCAN on a slab", "program": "dft", "known_error": "In our r²SCAN tests, work functions were 0.2 eV too low on average and up to 0.7 (37 faces of 16 crystals), and five elements' mean surface energies within 21% of measurement; compounds' are untested."}, "notes": ["The surface stress is rough: in our test on one face of a metal, it went from 0.8 to 1.9 N/m with the mesh and the thickness.", "The cut breaks 21.3 Pd–Sn (2.85 Å), 15.9 Pd–Pd (3.30 Å), 15.9 Zr–Sn (3.30 Å) and 10.6 Pd–Zr (2.85 Å) bonds per nm², for the two new faces together.", "The slab's two sides differ, so its energy and stress are their means, and any pair of numbers is in the order of the terminations.", "The slab is bare and stoichiometric. A learned potential (PET-OMat) chose its cut and starting positions, from which r²SCAN relaxed it, with its middle held. A reconstruction may have been missed, and no other thickness was tried.", "The values leave out spin–orbit coupling."], "structure": {"cell": {"a": 6.593}, "sites": [["Pd", "8c", 0.25, 0.25, 0.25], ["Zr", "4a", 0, 0, 0], ["Sn", "4b", 0.5, 0.5, 0.5]], "relaxed_in": "r²SCAN", "starting_structure": "a calculated one from the Materials Cloud three-dimensional crystals database, as copied in the data set Massive Atomic Diversity", "slab": {"atoms": 16, "thickness_A": 15.2, "surface_cell": {"a": 4.66, "b": 4.66, "gamma": 120.0}}}, "values": {"mean_surface_energy_J_per_m2": 1.49, "work_function_eV": [4.52, 4.42], "mean_tensile_surface_stress_averaged_over_directions_N_per_m": 1.1, "outer_atoms_move_out_from_slab_middle_A": [{"Sn": -0.24}, {"Pd": -0.32}]}, "ground_state": {"method": "r²SCAN", "program": "dft", "energy_above_hull_meV_per_atom": 47, "magnetic_order": "none"}, "notes_on_the_results": {"notes": ["Another cut of this face gives 1.43 J/m²."]}, "run_times": {"this_property": ["The learned potential PET-OMat, first guess at the structure, which DFT may not use (4 atoms): 10 s on 4 vCPUs (AMD EPYC).", "The learned potential PET-OMat, screening and relaxations of candidate slabs, 3 runs (at most 112 atoms): from 31 s (1 face) to 85 s (8 faces) on 16 vCPUs (AMD EPYC), summing to 2.6 min.", "r²SCAN relaxation in a fixed cell, 5 runs (cell with vacuum): from 20 s (16 atoms, 64 k-points, 6 steps) to 52 s (32 atoms, 40 k-points, 5 steps) on 16 vCPUs (AMD EPYC), summing to 3.2 min.", "r²SCAN single point, 6 runs: from 23 s (16 atoms, 144 k-points, cell with vacuum) to 57 s (8 atoms, 1,512 k-points) on 16 vCPUs (AMD EPYC), summing to 4.1 min.", "r²SCAN single point, 3 runs (4 atoms): from 32 s (2,592 k-points) to 62 s (3,024 k-points) on 4 vCPUs (AMD EPYC), summing to 2.2 min.", "Together these used 2.8 vCPU-hours.", "These runs were for 5 cuts of its faces together."]}}